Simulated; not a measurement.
{"formula": "Sc6RuTe2", "space_group": "P-62m", "property": "electron–phonon coupling and superconductivity", "method": {"name": "An attempt at harmonic phonons and their coupling to the electrons by linear response in PBEsol, with spin–orbit coupling", "program": "dft", "known_error": "In our tests on 11 heavy superconductors it gave 0.4 to 3.4 times the measured transition temperatures, and typically 0.8 times."}, "notes": ["The second relaxation has no spin–orbit coupling.", "It's in PBEsol since the DFT code's linear response in r²SCAN doesn't take spin–orbit coupling."], "values": {"electron_phonon_coupling_lambda": null, "superconducting_temperature_K": null}, "structure": {"cell": {"a": 7.733, "c": 3.838}, "sites": [["Sc", "3f", 0.387, 0, 0], ["Sc", "3g", 0.762, 0, 0.5], ["Ru", "1a", 0, 0, 0], ["Te", "2d", "1/3", "2/3", 0.5]], "relaxed_in": "r²SCAN", "starting_structure": "a calculated one from the Materials Cloud three-dimensional crystals database, as copied in the data set Massive Atomic Diversity"}, "ground_state": {"method": "r²SCAN", "program": "dft", "energy_above_hull_meV_per_atom": 0, "magnetic_order": "none"}, "notes_on_the_results": {"notes": ["No value is given. In PBEsol it has an imaginary harmonic phonon, of 2.4i meV at q = (0.5, 0, 0) in the reciprocal axes of the cell that is given. The crystal may distort, or be held by its atoms' own motion, or the functional may be wrong. A mode this small can also come from too few k-points. In that phonon, Ru has 51% of the atoms' mean square displacement and Sc 42%. That displacement is 100% in the plane of a and b. Of the mean square motion between Ru and its nearest neighbours (Sc), 10% is along the bonds and the rest across them. For the linear response, the crystal was first relaxed again in PBEsol, where its volume is 3.6% smaller."]}, "run_times": {"this_property": ["PBEsol single point, 2 runs (9 atoms): 7 s (54 k-points) and 22 s (637 k-points) on 4 vCPUs (AMD EPYC).", "PBEsol relaxation (9 atoms, 250 k-points, 6 steps): 22 s on 4 vCPUs (AMD EPYC).", "PBEsol+SOC DFPT electron–phonon coupling with its ground state, Boltzmann resistivity and Eliashberg equations, stopped early after an imaginary phonon (9 atoms, 324 k-points, 12-point q-mesh): 1.9 h on 60 vCPUs (AMD EPYC).", "Together these used 113 vCPU-hours."]}}